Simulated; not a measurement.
{"series": "Substitutional Cu at the perfect screw dislocation (glide set) in diamond-cubic elements", "what_changes": "the host", "about": "These values are gathered from the members' own records, and the series may have further members that aren't given here. A pair of members is compared in the methods that have both. The methods disagree on it if two put it in opposite orders, each by more than any stated margin, and it's otherwise too close to tell if one is within that margin. Signs are counted likewise. A percentage is null where the mean size is within the margin. Agreement between methods doesn't show that they're right.", "quantities": [{"quantity": "the binding energy at the best place found, with the Fermi level at mid-gap unless a note says otherwise, in eV (positive for attraction)", "methods_and_checks": ["Plane-wave PAW DFT, on periodic arrays of dislocations 1 to 4 nm apart. r²SCAN relaxed the structures, and the other methods are single points. This kind of calculation missed its small check against measurements. In Si, r²SCAN binds neutral O 44% and neutral B 90% more strongly than measured, and neutral Au 53% more weakly, though measurements average over sites. A weaker check of sites, mostly against images of nitride alloys, passed with 9 of 10: in eight cases in GaN, AlN and diamond (four from one experiment) r²SCAN puts the solute on the observed side of the core, as its size alone would, and in GaN it picks the dislocation that gathers more Al, but not the one that gathers more Mg. Binding energies in other hosts, and the charge levels, are unchecked."], "members": [{"member": "Si", "note": "Its charge is 0 at the core and −1 in the perfect crystal.", "r²SCAN": 1.4, "HSE06": 1.6, "dielectric-dependent r²SCAN hybrid": 1.48}, {"member": "Ge", "note": "Its charge is −1 at the core and −2 in the perfect crystal. Its Fermi level is 48% of the way up the gap. In r²SCAN the clean cell would itself take up charge at that Fermi level, so the neutral line isn't the true reference there. Its record lists other doubts.", "r²SCAN": 1.08, "HSE06": 1.22, "dielectric-dependent r²SCAN hybrid": 1.12}], "agreement": {"margin": 0.03, "all methods": {"on_each_member's_sign": {"agree": 2, "disagree": 0}, "on_each_pair's_order": {"agree": 1, "disagree": 0}}, "HSE06 against r²SCAN": {"on_each_member's_sign": {"agree": 2, "disagree": 0}, "on_each_pair's_order": {"agree": 1, "disagree": 0}, "mean_difference": 0.17, "mean_absolute_difference_as_percent_of_the_mean_size": 13.7, "mean_absolute_difference_in_changes_between_members_as_percent_of_their_mean_size": 18.8}, "dielectric-dependent r²SCAN hybrid against r²SCAN": {"on_each_member's_sign": {"agree": 2, "disagree": 0}, "on_each_pair's_order": {"agree": 1, "disagree": 0}, "mean_difference": 0.06, "mean_absolute_difference_as_percent_of_the_mean_size": 4.8, "mean_absolute_difference_in_changes_between_members_as_percent_of_their_mean_size": 12.5}}}]}